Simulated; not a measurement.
{"formula": "K2MoI4O14", "space_group": "C2/c", "property": "Bader charges", "method": {"name": "r²SCAN, with Bader's analysis of the density", "program": "our DFT code", "known_error": "In our tests on over 100 crystals, our DFT code's and VASP's mean charges of an element differed by 0.01 e in the median, and by about 0.3 e at most, in perchlorates, where our DFT code's match a calculation with all the electrons."}, "notes": ["Sites are numbered by element in the order of the structure's list, and are given only where an element's atoms differ by 0.05 e or more.", "A Bader charge is not an oxidation state: in a salt it's usually smaller, and in an alloy it also counts how the atoms share the space.", "Our own script averages the atoms' charges, and gives any maximum of the density on a bond between two like atoms of a non-metal or metalloid to those atoms.", "The values leave out spin–orbit coupling.", "The remaining notes are on the crystal's structure and ground state.", "In a wide-gap oxide of Ti, V, Nb, Ta, Mo or W, the gap in r²SCAN is typically 0 to 15% below the measured edge of absorption, by our tests."], "values": {"mean_charges_e": {"K": 0.89, "Mo": 2.79, "I": 2.71, "O": -1.1}, "charges_of_unlike_sites_e": {"I1": 2.75, "I2": 2.67, "O1": -1.12, "O2": -1.11, "O3": -0.9, "O4": -1.19, "O5": -1.14, "O6": -1.14, "O7": -1.12}, "mean_basin_volumes_Å3": {"K": 19.4, "Mo": 9.3, "I": 16.5, "O": 16.0}}, "structure": {"cell": {"a": 12.906, "b": 6.155, "c": 17.608, "beta": 102.06}, "sites": [["K", "8f", 0.1841, -0.0039, 0.4639], ["Mo", "4e", 0, 0.8903, 0.25], ["I", "8f", 0.036, 0.4266, 0.5913], ["I", "8f", 0.2142, 0.4756, 0.3207], ["O", "8f", 0.0196, 0.1851, 0.8592], ["O", "8f", 0.0548, 0.3299, 0.9981], ["O", "8f", 0.107, 0.0613, 0.26], ["O", "8f", 0.11, 0.3937, 0.7468], ["O", "8f", 0.1369, 0.391, 0.3905], ["O", "8f", 0.1531, 0.2835, 0.5796], ["O", "8f", 0.2232, 0.2097, 0.1294]], "relaxed_in": "r²SCAN", "starting_structure": "a measured one from the Crystallography Open Database"}, "ground_state": {"method": "r²SCAN", "program": "our DFT code", "energy_above_hull_meV_per_atom": 0, "magnetic_order": "none"}, "run_times": {"this_property": ["Our DFT code, r²SCAN single point with Bader charges (42 atoms, 60 k-points): 37 s on 16 vCPUs (AMD EPYC)."]}}